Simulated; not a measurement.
{"formula": "Ba3Bi2TeO9", "space_group": "P-3c1", "property": "relaxed structure and ground state", "method": {"name": "revPBE", "program": "dft", "in_general": "The crystal is relaxed with density functional theory in a plane-wave PAW code, using revPBE, a GGA functional, with spin. DFT starts from a learned potential's guess (PET-MAD or PET-OMat) where that lies near the starting structure, and from the starting structure too where the guess goes far. A few collinear magnetic orders are tried wherever a moment survives, and the relaxation keeps the starting symmetry unless such an order lowers it. All this is at 0 K, for perfectly ordered crystals, without zero-point energy, spin–orbit coupling, a Hubbard U or long-range dispersion forces.", "caveats": ["Spin–orbit coupling, which is left out, may narrow this gap. In our tests on 266 insulators with bismuth, pooled over methods from PBE and r²SCAN to hybrids and G₀W₀, it took 0.45 eV off the gap in the median, and up to 1.7."]}, "structure": {"cell": {"a": 6.298, "c": 15.199}, "sites": [["Ba", "2a", 0, 0, 0.25], ["Ba", "4d", "1/3", "2/3", 0.078], ["Bi", "4d", "1/3", "2/3", 0.3303], ["Te", "2b", 0, 0, 0], ["O", "6f", 0.4379, 0, 0.25], ["O", "12g", 0.0736, 0.2877, 0.9254]], "relaxed_in": "revPBE", "starting_structure": "a measured one from the Crystallography Open Database", "before_relaxation": {"space_group": "P-3c1", "cell": {"a": 6.183, "c": 14.864}, "sites": [["Ba", "2a", 0, 0, 0.25], ["Ba", "4d", "1/3", "2/3", 0.081], ["Bi", "4d", "1/3", "2/3", 0.3314], ["Te", "2b", 0, 0, 0], ["O", "6f", 0.4543, 0, 0.25], ["O", "12g", 0.0866, 0.2882, 0.926]]}}, "values": {"volume_Å3_per_atom": 17.41, "density_g_per_cm3": 7.01, "formation_energy_eV_per_atom": -1.752, "band_gap_eV": 2.18, "least_direct_gap_eV": 2.22, "magnetic_order": "none"}, "measured": ["Measured at an unlisted temperature: a = 6.183 Å and c = 14.864 Å (Park and Woodward, International Journal of Inorganic Materials 2, 153, 2000; COD 1521722). The relaxed volume is 6.1% larger. In the measured cell, the relaxed fractional coordinates put every atom within 0.11 Å of its measured place."], "notes_on_the_results": {"notes": ["Relaxed Ba₃Bi₂TeO₉: space group P-3c1, 30 atoms in the primitive cell, 17.41 Å³ per atom, 7.01 g/cm³", "Neighbours: Ba1 has 9 O (3 at 2.76 and 6 at 3.13 Å) [3 more O at 3.54 Å]. Ba2 has 9 O (3 at 2.72, 3 at 3.14 and 3 at 3.21 Å) [3 more O at 3.60 Å]. Bi has 6 O (3 at 2.22 and 3 at 2.56 Å). Te has 6 O at 1.99 Å [TeO₆ octahedron]. O1 has 2 Bi at 2.22 Å (160° apart) and 3 Ba (1 at 2.76 and 2 at 3.21 Å). O2 has 1 Te at 1.99 Å, 1 Bi at 2.56 Å and 3 Ba (1 at 2.72, 1 at 3.13 and 1 at 3.14 Å). The shortest Ba–Bi distance is 3.77 Å.", "Formation energy: −1.752 eV per atom, from bcc Ba (space group Im-3m), rhombohedral Bi (space group R-3m), trigonal Te (space group P3_121) and O₂ molecules.", "Magnetism: no moments survive from a start with parallel spins.", "Band gap (revPBE): 2.18 eV, indirect, from a point near k = (0, 0.22, 0.11) to Γ. At their nearest, the two edges' k-points lie 0.26 Å⁻¹ apart. The least direct gap is 2.22 eV, at a point near k = (0.01, 0.3, 0.29). Spin–orbit coupling, which is left out, may narrow this gap. In our tests on 266 insulators with bismuth, pooled over methods from PBE and r²SCAN to hybrids and G₀W₀, it took 0.45 eV off the gap in the median, and up to 1.7. Here k is in the reciprocal axes of the conventional cell."]}, "run_times": {"this_calculation": ["revPBE single point, 2 runs (30 atoms): 26 s (36 k-points, spin-polarised) and 26 s (72 k-points) on 4 vCPUs (Intel Xeon).", "revPBE relaxation (30 atoms, 36 k-points, 7 steps): 8 s on 16 vCPUs (AMD EPYC).", "revPBE single point with band energies, 3 runs (30 atoms, 36 k-points): from 12 s (bands at 34 k-points) to 20 s (bands at 50 k-points) on 16 vCPUs, summing to 47 s.", "Together these used 18 vCPU-minutes."]}}